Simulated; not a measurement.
{"formula": "ScIr4Al3", "space_group": "P4/mmm", "property": "relaxed structure and formation energy", "method": {"name": "r²SCAN", "program": "our DFT code", "known_error": "On alloys and other crystals with few anions or none in our tests, it missed measured formation enthalpies by 0.05 eV per atom and volumes by 1.5% on average. Its competing phases and elements may have used any of our builds. Put on one zero, their energies agreed within 0.13 meV per atom in nine of ten, but about one magnetic run in fifty ended in another state."}, "notes": ["A learned potential took the relaxation's first steps, and DFT finished it. No distortion of lower symmetry was looked for, except any that an order of spins or orbitals brings, so the crystal may be unstable against one.", "The values with spin–orbit coupling rest on a further run, with no atom moved. All the others leave it out. In our tests on six compounds, our DFT code and VASP differed by 0.01 eV per atom on average in the coupling's effect on the formation energy.", "The hull is built from a list of measured and predicted phases of these elements, in the same method. Most of those were relaxed by a learned potential and then loosely by DFT, which in a few left the potential's cell as it was.", "In our tests the cohesive energies of 22 transition metals missed by 0.4 eV per atom on average, and a compound carries its elements' errors in proportion.", "The states at the Fermi level are averaged over about 0.1 eV.", "A label such as Al1 counts that element's sites, in the structure's order.", "The formation energy is relative to hcp Sc (ferromagnetic in r²SCAN, unlike the real metal; the moments lower that metal by about 40 meV per Sc atom), fcc Ir and fcc Al.", "Our list of phases has no other structure of this formula, so none was compared."], "structure": {"cell": {"a": 4.291, "c": 6.148}, "sites": [["Sc", "1a", 0, 0, 0], ["Ir", "4i", 0, 0.5, 0.2606], ["Al", "1b", 0, 0, 0.5], ["Al", "1c", 0.5, 0.5, 0], ["Al", "1d", 0.5, 0.5, 0.5]], "relaxed_in": "r²SCAN", "before_relaxation": {"source": "a calculated one from the Alexandria database", "space_group": "P4/mmm", "cell": {"a": 4.296, "c": 6.278}, "sites": [["Sc", "1a", 0, 0, 0], ["Ir", "4i", 0, 0.5, 0.2619], ["Al", "1b", 0, 0, 0.5], ["Al", "1c", 0.5, 0.5, 0], ["Al", "1d", 0.5, 0.5, 0.5]]}}, "values": {"formation_energy_eV_per_atom": -1.068, "energy_above_hull_meV_per_atom": 0, "cohesive_energy_eV_per_atom": 6.48, "band_gap_eV": 0.0, "states_at_fermi_level_per_eV_per_atom": 0.18, "unenhanced_sommerfeld_coefficient_mJ_per_K2_per_mol_of_atoms": 0.42, "density_g_per_cm3": 13.13, "volume_Å3_per_atom": 14.15, "magnetic_order": "none", "formation_energy_with_spin_orbit_eV_per_atom": -1.041, "band_gap_with_spin_orbit_eV": 0.0, "states_at_fermi_level_with_spin_orbit_per_eV_per_atom": 0.17, "dimensions_of_bonding": 3, "is_polar": false, "nearest_neighbours_Å": {"Ir–Al": 2.6, "Sc–Ir": 2.68}, "neighbours": {"Sc": "8 Ir at 2.68 Å and 6 Al (4 at 3.03 and 2 at 3.07 Å)", "Ir": "6 Al (4 at 2.60 and 2 at 2.68 Å), 2 Sc at 2.68 Å and 5 Ir (1 at 2.94 and 4 at 3.03 Å)", "Al1": "8 Ir at 2.60 Å, 4 Al at 3.03 Å and 2 Sc at 3.07 Å", "Al2": "8 Ir at 2.68 Å, 4 Sc at 3.03 Å and 2 Al at 3.07 Å", "Al3": "8 Ir at 2.60 Å and 6 Al (4 at 3.03 and 2 at 3.07 Å)"}, "lowest_mixture_of_other_formulas": [{"formula": "IrAl", "space_group": "Pm-3m", "share_of_atoms": 0.5, "formation_energy_eV_per_atom": -1.037, "structure_is_from": "the Materials Project"}, {"formula": "ScIr2Al", "space_group": "Fm-3m", "share_of_atoms": 0.5, "formation_energy_eV_per_atom": -1.095, "structure_is_from": "the Materials Project"}], "energy_above_that_mixture_meV_per_atom": -1}, "notes_on_the_results": {"notes": ["The relaxed crystal is itself among the listed phases, one from Alexandria.", "No lower state came from starting with parallel spins.", "It has no gap, as the valence and conduction bands overlap, by at least 0.56 eV.", "With spin–orbit coupling it has no gap, as the valence and conduction bands overlap by at least 0.43 eV. Without it there is none, as they overlap by at least 0.56 eV. The two overlaps come from different k-points, so a change in them needn't all be the coupling's."]}, "run_times": {"relaxation_and_ground_state": ["The learned potential PET-MAD, first guess at the structure, which DFT may not use (8 atoms): 11 s on 4 vCPUs (AMD EPYC).", "Our DFT code, r²SCAN single point, 5 runs (8 atoms): from 6 s (256 k-points, light settings) to 14 s (768 k-points) on 4 vCPUs (AMD EPYC), summing to 49 s.", "Our DFT code, r²SCAN relaxation (8 atoms, 360 k-points, 5 steps): 16 s on 4 vCPUs (AMD EPYC).", "Our DFT code, r²SCAN relaxation (8 atoms, 768 k-points, 5 steps): 10 s on 16 vCPUs (AMD EPYC).", "Our DFT code, r²SCAN single point with band energies, 3 runs (8 atoms, 392 k-points): from 11 s (bands at 27 k-points) to 15 s (bands at 193 k-points) on 4 vCPUs (AMD EPYC), summing to 37 s.", "Our DFT code, r²SCAN single point with band energies (8 atoms, 392 k-points, bands at 593 k-points): 9 s on 16 vCPUs (AMD EPYC).", "Our DFT code, r²SCAN single point with density of states (8 atoms, 245 k-points, 1,960-point k-mesh for the density of states): 12 s on 4 vCPUs (AMD EPYC).", "Our DFT code, r²SCAN+SOC single point with density of states (8 atoms, 245 k-points, 1,960-point k-mesh for the density of states): 20 s on 16 vCPUs (AMD EPYC).", "Our DFT code, r²SCAN+SOC single point with band energies (8 atoms, 245 k-points, bands at 13 k-points): 7 s on 16 vCPUs (AMD EPYC).", "Together these used 21 vCPU-minutes."]}}